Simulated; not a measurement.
{"material": "amorphous SiO₂/largely crystalline HfO₂ with an oxide layer of 50% Al and 50% Ge", "family": "dipole layers between amorphous silica and largely crystalline hafnia", "design": {"dopant": "Ge", "codopant": "Al", "share": 50}, "added_cations_1e14_per_cm2": {"Al": 3.63, "Ge": 3.63}, "method": "Learned potentials made this structure. NEP89 quenched the two films, and PET-MAD relaxed them, and then, with every mass set to 25 u, melted the middle of the stack at 5000 K, held it at 3200 K for 4.5 ps, cooled it to 1400 K in 9 ps and then to 100 K, and relaxed it. r²SCAN at 500 eV (PAW, Γ point, dipole correction) then relaxed it for up to 12 steps, towards 0.12 eV/Å. Atoms tagged 0 stayed where the potentials put them, and those tagged 2 moved as one body. The undoped stacks' and crystalline oxides' values were calculated beforehand in the DFT code, with the same PAW files. A threshold shift is the vacuum step of a blank, which is the same stack with a layer of HfO₂, less this stack's.", "check_against_measurements": "This method missed its check: for six elements, differences between mean shifts were 0.32 V off, where 0.25 was allowed and predicting no change gives 0.44. That supports a large change's direction, and not its size. The other quantities are unchecked. Measured with Al alone, in other stacks: +40 mV for each 10¹⁴/cm² (Suarez-Segovia et al., IEEE Electron Device Letters), and +0.12 V for 0.56 nm of its oxide (Zheng et al., IEEE Transactions on Electron Devices, 2022). No measured shift was compared for Ge.", "limits": "There is no silicon channel, gate metal or fixed charge, and the layer was put at the interface by hand. The potentials have no explicit long-range electrostatics. PET-MAD's energies favour large dipoles more than r²SCAN's do, so it probably exaggerates differences between layers. The slab's free faces can set its gap. The melt's height is fixed by an assumed volume for each oxide, which the added thickness mostly repeats.", "note": "This is one small glass. Its step scatters from glass to glass by 0.6 to 1.2 V, depending on the layer, so only the mean of many is a prediction. A state's shares are as the DFT code divides it among the atoms, and another division would give other shares.", "zero_of_the_shifts": "The blank only adds HfO₂ to HfO₂, which should shift nothing, yet its vacuum step lies 0.26 ± 0.05 V from that of the stack with no layer, for an unknown cause. So the zero of these shifts is unsure by about that much, and those from the blank were mostly more negative than the measured ones.", "threshold_shift_of_all_cells_V": {"mean": 0.237, "standard_error": 0.084, "cells": 124, "mean_from_the_stack_with_no_layer": 0.502}, "r2SCAN": {"vacuum_step_hafnia_less_silica_eV": -0.7, "slab_gap_eV": 3.431, "highest_filled_state_shares": {"Si": 0.0, "O": 0.96, "Hf": 0.04, "Al": 0.0, "Ge": 0.0}, "lowest_empty_state_shares": {"Si": 0.03, "O": 0.55, "Hf": 0.12, "Al": 0.02, "Ge": 0.28}, "threshold_shift_V": -0.567, "largest_force_left_eV_per_angstrom": 0.113, "dopants": {"Al": {"effective_coordination_number": 4.18, "oxygen_bond_angstrom": 1.788, "share_of_its_oxygens_on_Si": 0.12, "share_of_its_oxygens_on_Hf": 0.69}, "Ge": {"effective_coordination_number": 4.1, "oxygen_bond_angstrom": 1.776, "share_of_its_oxygens_on_Si": 0.33, "share_of_its_oxygens_on_Hf": 0.33}}, "Si_O_Si_bridges": 42, "oxygens_on_one_Si": 12, "O_O_bonds": 0}, "structure_from_the_learned_potentials": {"cell_angstrom": [10.5, 10.5, 29.0], "elements": "Si O Si O O O O O O Si O O Si O O O Si O O O Si O O O Si O O O O O Si O Si Si Si Si Si Si O O O O O Si Si O O O Si O O Si O Si Si O O Si O Si O O O O Si O O O O O Si O O O O Hf O O O O Hf O O Hf O Hf Hf O O O O O Hf O Hf O Hf O Hf Hf Hf O Hf O Hf O Hf O Hf O O Hf O O Hf O Hf O O O O O O Hf Hf Hf Hf O O O O Hf O O O O O O O O O Hf O O O O Al Al Ge O O O O Al O Ge O O Ge O O Ge Al O O O", "tags": "1101011001111011100000001111101011110001110010010010100110011011100100011222211212221212111121121112121222112221121122111211122112222222111122121111111111111111111111", "positions_angstrom": [[9.094, 3.187, 12.12], [0.922, 0.134, 15.243], [9.562, 9.841, 6.575], [8.243, 7.028, 13.579], [8.583, 8.67, 5.967], [0.224, 3.199, 12.247], [2.428, 1.612, 12.102], [3.155, 3.699, 8.13], [9.185, 4.072, 5.87], [2.918, 6.826, 10.756], [2.534, 0.128, 10.128], [9.91, 8.126, 11.841], [7.847, 7.127, 9.519], [2.905, 9.26, 7.862], [3.343, 8.202, 10.093], [6.293, 3.178, 10.194], [2.357, 9.258, 9.374], [1.441, 1.63, 7.565], [7.373, 2.01, 6.049], [2.531, 6.176, 7.58], [7.741, 3.559, 6.501], [5.068, 5.57, 7.859], [2.299, 7.861, 5.639], [6.284, 1.317, 8.321], [3.453, 0.574, 11.375], [1.374, 2.869, 9.888], [9.476, 7.027, 9.493], [3.598, 5.622, 9.954], [7.916, 9.612, 12.786], [8.574, 0.166, 7.592], [8.352, 8.139, 12.321], [7.752, 3.458, 8.157], [1.634, 4.74, 15.204], [6.075, 1.583, 9.921], [7.556, 4.026, 9.639], [7.409, 0.617, 12.361], [7.122, 0.737, 7.064], [2.515, 6.272, 5.962], [0.587, 4.054, 7.585], [4.016, 9.837, 12.325], [6.116, 0.991, 13.22], [1.316, 6.618, 10.85], [2.121, 0.061, 5.661], [1.067, 1.28, 5.996], [4.233, 5.345, 16.46], [4.037, 5.784, 5.485], [10.129, 0.573, 5.662], [0.822, 8.839, 9.648], [3.575, 5.255, 8.414], [0.416, 9.106, 7.086], [8.82, 3.642, 10.573], [7.108, 8.424, 6.666], [8.22, 4.219, 13.04], [5.492, 5.781, 6.299], [1.964, 9.177, 6.536], [7.46, 7.737, 10.999], [7.467, 7.895, 16.088], [1.657, 3.068, 8.302], [7.347, 8.009, 8.225], [1.639, 2.921, 11.495], [7.279, 5.617, 9.558], [6.373, 9.893, 6.506], [3.697, 6.808, 12.196], [4.637, 1.326, 10.592], [0.113, 7.647, 10.458], [0.985, 2.749, 5.287], [1.237, 5.369, 5.414], [7.098, 0.632, 10.752], [6.233, 7.219, 6.033], [6.572, 4.59, 5.973], [0.334, 4.105, 5.985], [7.918, 5.175, 15.677], [4.982, 9.526, 14.984], [2.358, 8.363, 21.892], [0.595, 3.43, 23.707], [4.107, 7.25, 22.179], [5.853, 5.843, 21.693], [3.878, 7.132, 19.922], [4.075, 1.936, 20.1], [7.612, 0.623, 23.644], [5.905, 0.973, 19.561], [4.103, 3.434, 23.705], [0.602, 0.621, 23.65], [4.101, 1.999, 22.181], [2.678, 4.046, 19.295], [0.607, 7.247, 22.185], [9.058, 5.768, 19.505], [7.599, 3.432, 23.703], [7.467, 5.013, 18.586], [9.334, 6.898, 17.719], [0.712, 1.68, 20.04], [2.756, 4.69, 16.405], [9.35, 4.582, 23.28], [2.599, 5.379, 14.076], [3.753, 8.367, 18.304], [2.346, 0.586, 21.695], [9.576, 2.19, 18.981], [5.689, 8.444, 17.616], [6.871, 5.358, 13.892], [2.349, 4.582, 23.28], [2.409, 0.675, 19.545], [5.851, 3.114, 21.885], [9.226, 6.738, 15.61], [4.1, 5.873, 23.647], [0.597, 1.996, 22.178], [4.114, 8.682, 23.707], [7.755, 8.49, 18.142], [0.448, 6.845, 19.876], [5.852, 4.583, 23.274], [7.607, 8.682, 23.705], [5.858, 8.366, 21.884], [0.655, 8.155, 18.138], [5.662, 2.511, 18.308], [9.35, 5.842, 21.7], [2.329, 5.839, 19.648], [4.278, 6.982, 16.379], [9.36, 9.835, 23.276], [9.361, 8.364, 21.892], [2.544, 8.299, 14.106], [2.39, 9.174, 16.946], [7.749, 1.808, 20.012], [0.612, 8.679, 23.713], [4.767, 4.695, 17.853], [6.706, 3.992, 17.179], [1.956, 1.69, 16.012], [7.603, 1.998, 22.174], [5.86, 9.832, 23.275], [7.813, 7.505, 19.849], [7.055, 0.028, 18.081], [5.855, 0.59, 21.693], [7.598, 5.875, 23.652], [7.607, 7.249, 22.18], [4.104, 0.623, 23.649], [2.348, 3.11, 21.895], [9.356, 0.589, 21.689], [2.344, 5.838, 21.697], [0.133, 1.316, 17.387], [2.18, 6.857, 17.933], [9.536, 9.5, 18.034], [2.89, 1.818, 17.832], [0.601, 5.871, 23.657], [2.359, 9.832, 23.281], [6.133, 1.746, 15.832], [9.349, 3.117, 21.887], [2.689, 4.12, 11.747], [0.069, 8.409, 15.956], [5.15, 0.868, 14.653], [1.664, 9.034, 15.359], [7.476, 1.06, 16.648], [5.336, 4.644, 12.831], [1.16, 3.223, 15.089], [9.999, 4.074, 19.107], [0.371, 5.716, 15.387], [3.961, 3.109, 18.61], [8.523, 0.118, 15.683], [3.684, 5.05, 12.789], [3.539, 1.411, 14.935], [8.2, 2.53, 17.317], [5.693, 8.058, 15.801], [8.627, 1.687, 12.524], [5.494, 7.345, 14.038], [4.127, 8.484, 13.48], [10.063, 10.376, 16.446], [5.463, 4.811, 15.505], [1.756, 9.305, 19.34], [4.323, 10.086, 19.212]]}, "structure_after_r2SCAN": {"cell_angstrom": [10.5, 10.5, 29.0], "elements": "Si O Si O O O O O O Si O O Si O O O Si O O O Si O O O Si O O O O O Si O Si Si Si Si Si Si O O O O O Si Si O O O Si O O Si O Si Si O O Si O Si O O O O Si O O O O O Si O O O O Hf O O O O Hf O O Hf O Hf Hf O O O O O Hf O Hf O Hf O Hf Hf Hf O Hf O Hf O Hf O Hf O O Hf O O Hf O Hf O O O O O O Hf Hf Hf Hf O O O O Hf O O O O O O O O O Hf O O O O Al Al Ge O O O O Al O Ge O O Ge O O Ge Al O O O", "tags": "1101011001111011100000001111101011110001110010010010100110011011100100011222211212221212111121121112121222112221121122111211122112222222111122121111111111111111111111", "positions_angstrom": [[9.132, 3.374, 12.135], [0.908, 0.601, 15.18], [9.562, 9.841, 6.575], [8.288, 7.293, 13.58], [8.583, 8.67, 5.967], [0.261, 3.372, 12.249], [2.42, 1.701, 12.066], [3.155, 3.699, 8.13], [9.185, 4.072, 5.87], [2.932, 6.886, 10.763], [2.528, 0.208, 10.076], [9.919, 8.322, 11.805], [7.861, 7.187, 9.542], [2.905, 9.26, 7.862], [3.358, 8.252, 10.081], [6.291, 3.272, 10.165], [2.376, 9.307, 9.375], [1.441, 1.63, 7.565], [7.373, 2.01, 6.049], [2.531, 6.176, 7.58], [7.741, 3.559, 6.501], [5.068, 5.57, 7.859], [2.299, 7.861, 5.639], [6.284, 1.317, 8.321], [3.448, 0.704, 11.299], [1.414, 2.984, 9.906], [9.487, 7.081, 9.53], [3.548, 5.649, 9.946], [7.921, 9.812, 12.762], [8.574, 0.166, 7.592], [8.366, 8.346, 12.29], [7.752, 3.458, 8.157], [1.74, 5.158, 15.278], [6.071, 1.679, 9.895], [7.566, 4.099, 9.623], [7.426, 0.825, 12.351], [7.122, 0.737, 7.064], [2.515, 6.272, 5.962], [0.587, 4.054, 7.585], [4.099, 9.999, 12.204], [6.137, 1.26, 13.178], [1.321, 6.717, 10.894], [2.121, 0.061, 5.661], [1.067, 1.28, 5.996], [4.314, 5.872, 16.485], [4.037, 5.784, 5.485], [10.129, 0.573, 5.662], [0.837, 8.899, 9.622], [3.575, 5.255, 8.414], [0.416, 9.106, 7.086], [8.825, 3.78, 10.58], [7.108, 8.424, 6.666], [8.312, 4.441, 13.066], [5.492, 5.781, 6.299], [1.964, 9.177, 6.536], [7.471, 7.842, 11.004], [7.545, 8.314, 16.071], [1.657, 3.068, 8.302], [7.347, 8.009, 8.225], [1.678, 3.058, 11.522], [7.284, 5.685, 9.538], [6.373, 9.893, 6.506], [3.734, 6.913, 12.169], [4.604, 1.467, 10.497], [0.127, 7.738, 10.468], [0.985, 2.749, 5.287], [1.237, 5.369, 5.414], [7.106, 0.774, 10.748], [6.233, 7.219, 6.033], [6.572, 4.59, 5.973], [0.334, 4.105, 5.985], [8.021, 5.58, 15.707], [5.02, 9.912, 14.91], [2.46, 9.099, 21.885], [0.697, 4.166, 23.7], [4.208, 7.986, 22.172], [5.954, 6.579, 21.686], [3.981, 7.847, 19.894], [4.173, 2.619, 20.098], [7.713, 1.359, 23.637], [5.99, 1.62, 19.567], [4.204, 4.17, 23.698], [0.703, 1.357, 23.643], [4.202, 2.735, 22.173], [2.769, 4.712, 19.324], [0.708, 7.983, 22.178], [9.16, 6.386, 19.533], [7.7, 4.168, 23.696], [7.528, 5.666, 18.644], [9.419, 7.432, 17.722], [0.798, 2.368, 20.022], [2.827, 5.239, 16.508], [9.451, 5.318, 23.273], [2.743, 5.681, 14.132], [3.84, 9.063, 18.264], [2.447, 1.322, 21.688], [9.653, 2.799, 18.951], [5.761, 9.077, 17.526], [6.989, 5.63, 13.919], [2.45, 5.318, 23.273], [2.492, 1.339, 19.573], [5.952, 3.85, 21.878], [9.332, 7.163, 15.648], [4.201, 6.609, 23.639], [0.698, 2.732, 22.171], [4.215, 9.418, 23.7], [7.81, 9.053, 18.104], [0.553, 7.501, 19.858], [5.954, 5.319, 23.267], [7.708, 9.418, 23.698], [5.959, 9.102, 21.876], [0.728, 8.756, 18.131], [5.712, 3.09, 18.251], [9.452, 6.578, 21.692], [2.464, 6.521, 19.64], [4.376, 7.496, 16.347], [9.462, 10.571, 23.269], [9.462, 9.1, 21.885], [2.588, 8.688, 14.091], [2.499, 9.847, 16.851], [7.83, 2.509, 19.995], [0.713, 9.415, 23.705], [4.86, 5.324, 17.915], [6.804, 4.6, 17.264], [2.052, 2.062, 16.047], [7.704, 2.734, 22.167], [5.961, 10.568, 23.268], [7.92, 8.162, 19.842], [7.152, 0.606, 18.145], [5.956, 1.326, 21.686], [7.7, 6.611, 23.645], [7.708, 7.985, 22.172], [4.205, 1.359, 23.642], [2.45, 3.846, 21.888], [9.457, 1.325, 21.682], [2.445, 6.574, 21.69], [0.188, 1.84, 17.372], [2.292, 7.521, 17.908], [9.592, 10.041, 17.948], [2.956, 2.437, 17.847], [0.702, 6.607, 23.65], [2.46, 10.568, 23.274], [6.129, 2.142, 15.794], [9.451, 3.853, 21.88], [2.751, 4.213, 11.882], [0.168, 8.824, 15.927], [5.191, 1.244, 14.625], [1.709, 9.521, 15.306], [7.492, 1.596, 16.657], [5.432, 4.864, 12.914], [1.291, 3.635, 15.193], [10.049, 4.691, 19.055], [0.462, 6.121, 15.399], [4.023, 3.749, 18.609], [8.518, 0.631, 15.682], [3.768, 5.229, 12.837], [3.576, 1.773, 14.891], [8.237, 3.077, 17.29], [5.79, 8.503, 15.753], [8.652, 1.876, 12.515], [5.562, 7.718, 13.998], [4.193, 8.822, 13.504], [10.082, 10.938, 16.396], [5.542, 5.28, 15.563], [1.83, 9.986, 19.257], [4.404, 10.747, 19.217]]}, "run_times": ["melt and quench of 2 cells with the learned potential PET-MAD, 64 runs (166 atoms): 2,075 to 5,449 s each on 4 vCPUs (AMD EPYC, Intel Xeon).", "r²SCAN relaxation, 128 runs (166 atoms): 101 to 726 s each on 16 vCPUs (AMD EPYC, Intel Xeon).", "HSE06 single point, 4 runs (166 atoms): 355 to 490 s each on 16 vCPUs (AMD EPYC)."]}